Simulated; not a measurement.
{"formula": "C12H8N4S", "space_group": "C2/c", "property": "refractive index and optical absorption", "method": {"name": "r²SCAN+rVV10 by independent particles, moved to HSE06's gap, without excitons, local fields, phonons or spin–orbit coupling", "program": "dft", "known_error": "In our tests on three crystals of molecules or rare-gas atoms the refractive index was 6 to 9% too high, partly because their relaxed cells are denser than the measured ones."}, "notes": ["Local fields, which are strong in a molecule or a molecular ion, would lower the index most along its bonds, and can halve the birefringence.", "The onsets rest on HSE06's gap, which is too narrow in such crystals, and leave out excitons, which lower a real edge and so take back much of that error, or reverse it. In our two tests, that gap lay 0.3 and 0.4 eV above the measured edge of absorption.", "Coordinates of k are in the reciprocal axes of the conventional cell.", "The remaining notes are on the crystal's structure and ground state.", "In a crystal of molecules, the gap in r²SCAN+rVV10 was typically 35 to 45% narrower than by G₀W₀ in our tests."], "values": {"refractive_index_at_long_wavelengths": 1.96, "electronic_permittivity": 3.85, "refractive_index_at_589_nm": 2.06, "refractive_index_at_589_nm_by_polarisation": {"perpendicular to the ab plane": 1.61, "along b": 2.07, "along a": 2.42}, "birefringence_at_long_wavelengths": 0.65, "birefringence_at_589_nm": 0.802, "abbe_number": 12, "onset_of_direct_absorption_at_1_per_μm_eV": 3.62, "onset_above_band_gap_eV": 0.06, "onset_of_direct_absorption_at_10_per_μm_eV": 3.65, "direct_absorption_at_589_nm_per_μm": 0, "efficiency_of_an_ideal_solar_cell_0.5_μm_thick_by_direct_absorption_percent": 0.8}, "structure": {"cell": {"a": 26.332, "b": 5.685, "c": 6.838, "beta": 104.65}, "sites": [["C", "8f", 0.0447, 0.1493, 0.2429], ["C", "8f", 0.0984, 0.1992, 0.2364], ["C", "8f", 0.1131, 0.4177, 0.175], ["C", "8f", 0.1375, 0.0279, 0.2957], ["C", "8f", 0.1649, 0.4525, 0.1713], ["C", "8f", 0.2005, 0.2685, 0.228], ["H", "8f", 0.0843, 0.4428, 0.6314], ["H", "8f", 0.1276, 0.1406, 0.8508], ["H", "8f", 0.1779, 0.3802, 0.6252], ["H", "8f", 0.241, 0.2916, 0.2218], ["N", "8f", 0.0253, 0.0634, 0.7461], ["N", "8f", 0.1872, 0.06, 0.2912], ["S", "4e", 0, 0.3697, 0.25]], "relaxed_in": "r²SCAN+rVV10", "starting_structure": "a measured one from the Crystallography Open Database"}, "ground_state": {"method": "r²SCAN+rVV10", "program": "dft", "energy_above_hull_meV_per_atom": 266, "magnetic_order": "none"}, "notes_on_the_results": {"notes": ["Every transition is moved up by 0.73 eV, which makes the least direct gap 3.62 eV, as in HSE06. The band gap in HSE06 is 3.56 eV, and without phonons nothing is absorbed between the two.", "The transition across r²SCAN+rVV10's least direct gap, at a point near k = (0, 0.13, 0), is weak: its Kane energy 2|p|²/m is 0.07 eV, as a mean over polarisations. The first transition at that point whose mean Kane energy is 1 eV or more lies 0.07 eV higher. But absorption is strong just above that gap, so the transition across the least direct gap doesn't describe the edge.", "The polarisations' onsets lie close together: their spread, from where one reaches 1 per μm to where all do, is 0.07 eV.", "Up to 11 eV, the mean ε₂, smoothed by 0.1 eV, has peaks of 5.7 at 3.8 eV and 5.1 at 6.4 eV.", "The remaining notes are on the crystal's structure and ground state.", "Its volume ends 6% smaller than in the measured structure from which it began. The calculation leaves out thermal and zero-point expansion."]}, "run_times": {"this_property": ["HSE06 single point with band energies (50 atoms, 25 k-points, bands at 7 k-points): 34 s on 16 vCPUs (AMD EPYC).", "r²SCAN+rVV10 single point with independent-particle optics (50 atoms, 40 k-points, 20-point k-mesh for the optics, 203 bands, k·p interpolation between the k-points): 36 s on 16 vCPUs (AMD EPYC).", "r²SCAN+rVV10 single point with independent-particle optics (50 atoms, 40 k-points, 1 k-point for the optics, 70 empty bands): 22 s on 16 vCPUs (AMD EPYC).", "Together these used 25 vCPU-minutes."]}}